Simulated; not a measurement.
{"material": "amorphous La₂Ti₂O₇ on InGaAs₂", "family": "amorphous insulators on silicon, germanium and other cubic channels", "design": {"channel": "InGaAs2", "host": "Ti", "guest": "La", "share": 0.5, "nitrogen": 0}, "what": "one periodic stack of amorphous La₂Ti₂O₇ and InGaAs₂(001), with two interfaces", "formula": "Ga24In24La24Ti24As40O96", "method": "A stack is periodic, with two abrupt interfaces on InGaAs₂(001), and has no native oxide, interlayer, hydrogen or fixed charge. Both of the channel's faces end in Ga and In. The insulator has just enough extra anions to take the electrons of the faces' cut bonds. The channel is an unstrained, ordered cell of eight atoms, and not a random alloy. The insulator was melted and quenched between the faces by the learned potential PET-MAD, with every mass set to 25 u, under restraints that keep the channel whole, its back bonds free of anions, the anions apart and the film unpolarised. Then r²SCAN relaxed it for up to about eight steps at one k-point, with the channel's inner planes held, and lined up the two sides by the potentials at their atoms. The insulator's edges are medians over 6 cells of the glass alone, which PET-MAD quenched and r²SCAN relaxed. They are from PBE0 with 1/ε∞ of exact exchange, in one snapshot of PET-MAD's zero-point and 300 K vibrations. The channel's edges are HSE06's at r²SCAN's lattice, with the valence edge raised as spin–orbit coupling raises r²SCAN's. The code is our DFT code, but for the channel's lattice and spin–orbit shift and the glass's ε∞, which are VASP's.", "check_against_measurements": {"summary": "This method failed its check, against internal photoemission from one group on 12 channels and photoemission from seven groups on silicon. Between channels, a change in the insulator's conduction edge over the channel's valence edge was 0.68 eV off (root mean square), where 0.5 was allowed and predicting no change gives 0.70. A change of insulator was 0.69 eV off for electrons, against 0.64, and 0.87 for holes, against 0.92. Without silica, both were about twice as far off as predicting no change. Against internal photoemission, the conduction edges of insulators other than silica lay 0.5 eV too low on silicon, on average, and 0.5 eV too high on germanium. Barriers for holes were 0.7 eV too high on average, and Al₂O₃'s and HfO₂'s on silicon 0.9 to 2.3 eV too high. Nine of the alloy channels weren't compared, SiGe among them. The channel's gap, which the barrier for electrons subtracts, is unchecked, as are the density, the permittivity and the bonds.", "properties": {}}, "caveats": ["The potential feels no long-range field, and it sets where the ions near the interface end up, and so the interface's dipole. Melting eight pairs again in r²SCAN moved their mean barriers by up to 0.7 eV, and the standard errors leave that out.", "A stack has a gap if r²SCAN gives it over 0.3 eV at its one k-point. The others are averaged in, and the mean is unsound if they are the majority.", "By our own rule, a cell is partly crystallised if its cations' strongest Bragg peak is over half a perfect crystal's. Glassy ones have 0.15 to 0.4 of it, and some lie between.", "The hybrid's gaps of these glasses can miss those of real films by about 2 eV either way. Silica's is 9.9 eV against a measured 8.9 (Afanas'ev and Stesmans, 2000)."], "this_stack": {"electron_barrier_ev": 1.937, "hole_barrier_ev": 2.628, "r2scan_gap_at_one_k_point_ev": 1.562}, "mean_of_all_stacks": {"electron_barrier_ev": 2.13, "hole_barrier_ev": 2.436, "percent_with_a_gap": 100.0}, "partly_crystallised": false, "strongest_bragg_peak_of_the_cations": 0.173, "mean_atom_of_the_channel_faces": {"bonds_to_insulator_anions": 2.188, "bonds_to_insulator_cations": 0.062, "bonds_along_the_face": 0.0, "share_with_under_four_bonds": 0.0}, "largest_force_left_ev_angstrom": 0.346, "quench_ps": 13.8, "structure_from_learned_potential": {"lattice_angstrom": [[11.782, 0.0, 0.0], [0.0, 11.782, 0.0], [0.0, 0.0, 32.468]], "sites_fractional": [["Ga", 0.9724, 0.9809, 0.4555], ["In", 0.2697, 0.2876, 0.4607], ["Ga", 0.9796, 0.4869, 0.4462], ["In", 0.2425, 0.7352, 0.4602], ["Ga", 0.5171, 0.0494, 0.4458], ["In", 0.7456, 0.2468, 0.4537], ["Ga", 0.4963, 0.4803, 0.4549], ["In", 0.7657, 0.7767, 0.4512], ["As", 0.1214, 0.3765, 0.4087], ["As", 0.3771, 0.1474, 0.4057], ["As", 0.1116, 0.8674, 0.4128], ["As", 0.3901, 0.6266, 0.414], ["As", 0.618, 0.3743, 0.4067], ["As", 0.8885, 0.1263, 0.4099], ["As", 0.6113, 0.8853, 0.4083], ["As", 0.8819, 0.6338, 0.407], ["Ga", 0.0031, 0.2494, 0.3635], ["In", 0.2493, 0.9997, 0.3653], ["Ga", 0.0033, 0.7534, 0.3622], ["In", 0.2552, 0.5056, 0.3637], ["Ga", 0.502, 0.2531, 0.3609], ["In", 0.7528, 0.004, 0.3629], ["Ga", 0.5021, 0.753, 0.3639], ["In", 0.7498, 0.5011, 0.3625], ["As", 0.1151, 0.125, 0.3175], ["As", 0.385, 0.375, 0.3175], ["As", 0.1151, 0.625, 0.3175], ["As", 0.385, 0.875, 0.3175], ["As", 0.6151, 0.125, 0.3175], ["As", 0.885, 0.375, 0.3175], ["As", 0.6151, 0.625, 0.3175], ["As", 0.885, 0.875, 0.3175], ["Ga", 0.0, 0.0, 0.2721], ["In", 0.25, 0.25, 0.2721], ["Ga", 0.0, 0.5, 0.2721], ["In", 0.25, 0.75, 0.2721], ["Ga", 0.5, 0.0, 0.2721], ["In", 0.75, 0.25, 0.2721], ["Ga", 0.5, 0.5, 0.2721], ["In", 0.75, 0.75, 0.2721], ["As", 0.1151, 0.375, 0.2268], ["As", 0.385, 0.125, 0.2268], ["As", 0.1151, 0.875, 0.2268], ["As", 0.385, 0.625, 0.2268], ["As", 0.6151, 0.375, 0.2268], ["As", 0.885, 0.125, 0.2268], ["As", 0.6151, 0.875, 0.2268], ["As", 0.885, 0.625, 0.2268], ["Ga", 0.0, 0.25, 0.1814], ["In", 0.25, 0.0, 0.1814], ["Ga", 0.0, 0.75, 0.1814], ["In", 0.25, 0.5, 0.1814], ["Ga", 0.5, 0.25, 0.1814], ["In", 0.75, 0.0, 0.1814], ["Ga", 0.5, 0.75, 0.1814], ["In", 0.75, 0.5, 0.1814], ["As", 0.1151, 0.125, 0.1361], ["As", 0.385, 0.375, 0.1361], ["As", 0.1151, 0.625, 0.1361], ["As", 0.385, 0.875, 0.1361], ["As", 0.6151, 0.125, 0.1361], ["As", 0.885, 0.375, 0.1361], ["As", 0.6151, 0.625, 0.1361], ["As", 0.885, 0.875, 0.1361], ["Ga", 0.0038, 0.0014, 0.0934], ["In", 0.2506, 0.2494, 0.0879], ["Ga", 0.9995, 0.5041, 0.0905], ["In", 0.2554, 0.7415, 0.0892], ["Ga", 0.4948, 0.9994, 0.0895], ["In", 0.7519, 0.2519, 0.0917], ["Ga", 0.5049, 0.4945, 0.0888], ["In", 0.7445, 0.7486, 0.0904], ["As", 0.1134, 0.3841, 0.043], ["As", 0.3857, 0.1216, 0.0402], ["As", 0.1161, 0.8798, 0.0492], ["As", 0.3866, 0.6124, 0.0403], ["As", 0.6361, 0.3831, 0.0432], ["As", 0.8939, 0.1275, 0.0478], ["As", 0.5976, 0.8598, 0.0446], ["As", 0.8824, 0.6298, 0.0438], ["Ga", 0.9811, 0.2696, 0.0014], ["In", 0.2582, 0.97, 0.997], ["Ga", 0.9684, 0.794, 0.0071], ["In", 0.2476, 0.4975, 0.9915], ["Ga", 0.5547, 0.2204, 0.0067], ["In", 0.7486, 0.9929, 0.0152], ["Ga", 0.4738, 0.751, 0.9913], ["In", 0.7888, 0.4942, 0.9904], ["O", 0.7756, 0.164, 0.748], ["O", 0.9648, 0.5228, 0.9498], ["O", 0.0304, 0.7669, 0.9556], ["Ti", 0.8353, 0.1877, 0.6889], ["Ti", 0.3235, 0.2998, 0.6076], ["O", 0.2666, 0.8632, 0.5029], ["O", 0.7827, 0.541, 0.5434], ["O", 0.3956, 0.5945, 0.7705], ["O", 0.8602, 0.8978, 0.4828], ["Ti", 0.6472, 0.6226, 0.5349], ["O", 0.0989, 0.5367, 0.5835], ["O", 0.659, 0.7429, 0.5014], ["O", 0.1629, 0.246, 0.6167], ["O", 0.0492, 0.6034, 0.8046], ["O", 0.3218, 0.8354, 0.8243], ["O", 0.0932, 0.9937, 0.7759], ["O", 0.6704, 0.9156, 0.7791], ["La", 0.1663, 0.1321, 0.9081], ["La", 0.6753, 0.3608, 0.8969], ["O", 0.7858, 0.3444, 0.6981], ["Ti", 0.4108, 0.2936, 0.9268], ["Ti", 0.7582, 0.4335, 0.6524], ["O", 0.5649, 0.9074, 0.5927], ["O", 0.544, 0.0388, 0.8424], ["O", 0.6288, 0.6429, 0.7524], ["O", 0.0802, 0.4545, 0.8868], ["La", 0.9208, 0.6538, 0.5889], ["O", 0.8817, 0.318, 0.8844], ["Ti", 0.8552, 0.4089, 0.5213], ["La", 0.1651, 0.1639, 0.7847], ["Ti", 0.1525, 0.5359, 0.8472], ["Ti", 0.6596, 0.9285, 0.8352], ["O", 0.1917, 0.9068, 0.6464], ["Ti", 0.308, 0.8371, 0.6695], ["O", 0.9485, 0.3264, 0.5532], ["Ti", 0.0525, 0.6371, 0.9274], ["Ti", 0.9739, 0.3778, 0.9232], ["O", 0.9924, 0.8011, 0.7361], ["O", 0.7535, 0.7639, 0.5775], ["O", 0.637, 0.1156, 0.4738], ["O", 0.2489, 0.1067, 0.7176], ["O", 0.4199, 0.9472, 0.6723], ["O", 0.9929, 0.5286, 0.503], ["Ti", 0.3757, 0.9756, 0.8398], ["Ti", 0.8518, 0.2629, 0.782], ["La", 0.8095, 0.1958, 0.5873], ["O", 0.2099, 0.6398, 0.5141], ["Ti", 0.9549, 0.9624, 0.5488], ["O", 0.7358, 0.1226, 0.6551], ["O", 0.624, 0.5105, 0.8504], ["O", 0.4857, 0.1297, 0.7151], ["O", 0.3361, 0.2277, 0.5583], ["La", 0.1259, 0.1959, 0.5465], ["O", 0.569, 0.7961, 0.8379], ["O", 0.3957, 0.2124, 0.6445], ["La", 0.2114, 0.8079, 0.5733], ["Ti", 0.0712, 0.4528, 0.7606], ["O", 0.8701, 0.3851, 0.4643], ["O", 0.0606, 0.2677, 0.9492], ["O", 0.1083, 0.6822, 0.8738], ["Ti", 0.5002, 0.5434, 0.7358], ["O", 0.8913, 0.492, 0.6336], ["O", 0.1514, 0.9926, 0.9472], ["O", 0.4734, 0.322, 0.8761], ["O", 0.9247, 0.4036, 0.7724], ["O", 0.7966, 0.0299, 0.8319], ["O", 0.4573, 0.4475, 0.6949], ["O", 0.5626, 0.4281, 0.7689], ["O", 0.9441, 0.0773, 0.7057], ["La", 0.3298, 0.7441, 0.9049], ["La", 0.5275, 0.3023, 0.5392], ["O", 0.1787, 0.4261, 0.8036], ["O", 0.8052, 0.6659, 0.8236], ["O", 0.8985, 0.6991, 0.8953], ["O", 0.6788, 0.8015, 0.6631], ["O", 0.9566, 0.1796, 0.8076], ["La", 0.5614, 0.1685, 0.7804], ["O", 0.8175, 0.6374, 0.7122], ["O", 0.7112, 0.5218, 0.9351], ["La", 0.1517, 0.8144, 0.7815], ["O", 0.1992, 0.6156, 0.9467], ["O", 0.2575, 0.0758, 0.8413], ["O", 0.6092, 0.1374, 0.5716], ["O", 0.0226, 0.0398, 0.5061], ["O", 0.9407, 0.2379, 0.6497], ["O", 0.7386, 0.3035, 0.5199], ["O", 0.0107, 0.0598, 0.5884], ["La", 0.4175, 0.4368, 0.8219], ["O", 0.3843, 0.2624, 0.7802], ["O", 0.0166, 0.8226, 0.5619], ["Ti", 0.1313, 0.5135, 0.5297], ["La", 0.646, 0.9669, 0.5274], ["Ti", 0.8465, 0.1531, 0.8644], ["La", 0.0889, 0.0827, 0.656], ["Ti", 0.6324, 0.7801, 0.6082], ["O", 0.7195, 0.1549, 0.8957], ["O", 0.57, 0.5198, 0.5043], ["O", 0.7116, 0.8922, 0.8918], ["O", 0.367, 0.1481, 0.9263], ["O", 0.4197, 0.3612, 0.479], ["O", 0.459, 0.0041, 0.4981], ["O", 0.9615, 0.0857, 0.8912], ["O", 0.5565, 0.6575, 0.5819], ["Ti", 0.9478, 0.6968, 0.8403], ["La", 0.5571, 0.0454, 0.92], ["O", 0.439, 0.4036, 0.5901], ["O", 0.2985, 0.8488, 0.7275], ["O", 0.2593, 0.0007, 0.5647], ["O", 0.6302, 0.0946, 0.9844], ["O", 0.7414, 0.2858, 0.8184], ["Ti", 0.375, 0.0201, 0.7229], ["La", 0.7376, 0.513, 0.7897], ["O", 0.3978, 0.9345, 0.8922], ["O", 0.5097, 0.7074, 0.9376], ["O", 0.5001, 0.6751, 0.6961], ["O", 0.182, 0.3749, 0.5135], ["O", 0.3248, 0.7276, 0.6301], ["La", 0.3405, 0.3001, 0.7081], ["La", 0.4897, 0.7896, 0.7735], ["Ti", 0.3087, 0.0097, 0.5129], ["O", 0.2344, 0.1277, 0.4882], ["O", 0.3549, 0.8403, 0.9728], ["La", 0.4345, 0.554, 0.6347], ["O", 0.3079, 0.3842, 0.9488], ["O", 0.271, 0.4214, 0.6466], ["O", 0.1276, 0.3368, 0.7287], ["O", 0.8119, 0.0105, 0.5582], ["La", 0.0714, 0.4121, 0.6483], ["O", 0.8647, 0.3399, 0.9714], ["La", 0.9125, 0.8983, 0.9124], ["Ti", 0.6692, 0.6755, 0.6944], ["Ti", 0.9652, 0.6803, 0.7033], ["O", 0.5463, 0.2854, 0.9536], ["La", 0.6744, 0.6771, 0.8908], ["O", 0.6575, 0.5591, 0.6571], ["La", 0.8904, 0.9729, 0.768], ["O", 0.8583, 0.8874, 0.9818], ["O", 0.0618, 0.5555, 0.7168], ["O", 0.2993, 0.5669, 0.8584], ["La", 0.5449, 0.0799, 0.6362], ["O", 0.4215, 0.9979, 0.7767], ["O", 0.7016, 0.3495, 0.6128], ["O", 0.9912, 0.7139, 0.6514], ["O", 0.9737, 0.8406, 0.8278]]}, "structure_after_r2scan": {"lattice_angstrom": [[11.782, 0.0, 0.0], [0.0, 11.782, 0.0], [0.0, 0.0, 32.468]], "sites_fractional": [["Ga", 0.9704, 0.9766, 0.4565], ["In", 0.2622, 0.2873, 0.4615], ["Ga", 0.9717, 0.4829, 0.445], ["In", 0.2377, 0.7285, 0.46], ["Ga", 0.5132, 0.0493, 0.447], ["In", 0.7443, 0.2437, 0.4545], ["Ga", 0.495, 0.4776, 0.4547], ["In", 0.7609, 0.7756, 0.4501], ["As", 0.1163, 0.3745, 0.4086], ["As", 0.3743, 0.1475, 0.406], ["As", 0.1089, 0.8635, 0.4131], ["As", 0.39, 0.6256, 0.414], ["As", 0.6162, 0.3705, 0.4068], ["As", 0.8891, 0.1244, 0.4106], ["As", 0.607, 0.8863, 0.4083], ["As", 0.8789, 0.6333, 0.4064], ["Ga", 0.0009, 0.2478, 0.3632], ["In", 0.2479, 0.9977, 0.3662], ["Ga", 0.0018, 0.7519, 0.362], ["In", 0.2538, 0.5039, 0.3644], ["Ga", 0.5004, 0.2513, 0.3609], ["In", 0.7518, 0.0032, 0.3635], ["Ga", 0.5006, 0.7525, 0.3638], ["In", 0.7473, 0.4987, 0.3627], ["As", 0.1151, 0.125, 0.3175], ["As", 0.385, 0.375, 0.3175], ["As", 0.1151, 0.625, 0.3175], ["As", 0.385, 0.875, 0.3175], ["As", 0.6151, 0.125, 0.3175], ["As", 0.885, 0.375, 0.3175], ["As", 0.6151, 0.625, 0.3175], ["As", 0.885, 0.875, 0.3175], ["Ga", 0.0, 0.0, 0.2721], ["In", 0.25, 0.25, 0.2721], ["Ga", 0.0, 0.5, 0.2721], ["In", 0.25, 0.75, 0.2721], ["Ga", 0.5, 0.0, 0.2721], ["In", 0.75, 0.25, 0.2721], ["Ga", 0.5, 0.5, 0.2721], ["In", 0.75, 0.75, 0.2721], ["As", 0.1151, 0.375, 0.2268], ["As", 0.385, 0.125, 0.2268], ["As", 0.1151, 0.875, 0.2268], ["As", 0.385, 0.625, 0.2268], ["As", 0.6151, 0.375, 0.2268], ["As", 0.885, 0.125, 0.2268], ["As", 0.6151, 0.875, 0.2268], ["As", 0.885, 0.625, 0.2268], ["Ga", 0.0, 0.25, 0.1814], ["In", 0.25, 0.0, 0.1814], ["Ga", 0.0, 0.75, 0.1814], ["In", 0.25, 0.5, 0.1814], ["Ga", 0.5, 0.25, 0.1814], ["In", 0.75, 0.0, 0.1814], ["Ga", 0.5, 0.75, 0.1814], ["In", 0.75, 0.5, 0.1814], ["As", 0.1151, 0.125, 0.1361], ["As", 0.385, 0.375, 0.1361], ["As", 0.1151, 0.625, 0.1361], ["As", 0.385, 0.875, 0.1361], ["As", 0.6151, 0.125, 0.1361], ["As", 0.885, 0.375, 0.1361], ["As", 0.6151, 0.625, 0.1361], ["As", 0.885, 0.875, 0.1361], ["Ga", 0.0048, 0.0006, 0.0935], ["In", 0.2522, 0.2477, 0.0876], ["Ga", 0.9994, 0.504, 0.0901], ["In", 0.2565, 0.7405, 0.0892], ["Ga", 0.4956, 0.9983, 0.0889], ["In", 0.7519, 0.2524, 0.0915], ["Ga", 0.5062, 0.4935, 0.0892], ["In", 0.7468, 0.7461, 0.09], ["As", 0.1119, 0.3814, 0.0436], ["As", 0.3885, 0.1213, 0.0394], ["As", 0.1172, 0.8788, 0.0497], ["As", 0.3882, 0.6102, 0.0413], ["As", 0.6376, 0.3859, 0.0428], ["As", 0.8946, 0.1261, 0.0485], ["As", 0.5976, 0.8557, 0.0447], ["As", 0.8855, 0.6303, 0.0427], ["Ga", 0.9796, 0.2667, 0.0015], ["In", 0.2618, 0.966, 0.9977], ["Ga", 0.9698, 0.798, 0.0062], ["In", 0.2468, 0.4952, 0.9933], ["Ga", 0.5598, 0.2219, 0.0065], ["In", 0.7499, 0.9901, 0.0162], ["Ga", 0.4762, 0.745, 0.991], ["In", 0.793, 0.492, 0.9888], ["O", 0.7775, 0.133, 0.7476], ["O", 0.964, 0.518, 0.9491], ["O", 0.0317, 0.7687, 0.9551], ["Ti", 0.8411, 0.1613, 0.6901], ["Ti", 0.3273, 0.2989, 0.6071], ["O", 0.2633, 0.8565, 0.5022], ["O", 0.7822, 0.539, 0.5456], ["O", 0.3975, 0.6104, 0.7722], ["O", 0.8534, 0.8968, 0.4815], ["Ti", 0.6471, 0.6183, 0.5336], ["O", 0.0778, 0.5421, 0.583], ["O", 0.6516, 0.7355, 0.4986], ["O", 0.1648, 0.2386, 0.6181], ["O", 0.0656, 0.5984, 0.8058], ["O", 0.3237, 0.8323, 0.8279], ["O", 0.1009, 0.9867, 0.7781], ["O", 0.6551, 0.9355, 0.7813], ["La", 0.1735, 0.131, 0.9111], ["La", 0.6776, 0.3551, 0.8939], ["O", 0.8055, 0.3223, 0.7135], ["Ti", 0.4162, 0.2958, 0.928], ["Ti", 0.7673, 0.4132, 0.6662], ["O", 0.5645, 0.908, 0.595], ["O", 0.5416, 0.0315, 0.8448], ["O", 0.6253, 0.6533, 0.7519], ["O", 0.0881, 0.4388, 0.8882], ["La", 0.9058, 0.6567, 0.5967], ["O", 0.8839, 0.3134, 0.8827], ["Ti", 0.8535, 0.4083, 0.5222], ["La", 0.1709, 0.1605, 0.7861], ["Ti", 0.1609, 0.5257, 0.8489], ["Ti", 0.6627, 0.9268, 0.8384], ["O", 0.1936, 0.8981, 0.6451], ["Ti", 0.3125, 0.8303, 0.6673], ["O", 0.947, 0.3262, 0.5543], ["Ti", 0.0524, 0.6358, 0.929], ["Ti", 0.9763, 0.373, 0.9225], ["O", 0.9937, 0.7878, 0.7408], ["O", 0.7453, 0.7706, 0.571], ["O", 0.6284, 0.1215, 0.4758], ["O", 0.2502, 0.1019, 0.7175], ["O", 0.4177, 0.9455, 0.6699], ["O", 0.9861, 0.5254, 0.5008], ["Ti", 0.3747, 0.9745, 0.8428], ["Ti", 0.8449, 0.2609, 0.7736], ["La", 0.8102, 0.1944, 0.5894], ["O", 0.2026, 0.6354, 0.5142], ["Ti", 0.9535, 0.96, 0.5508], ["O", 0.7435, 0.0965, 0.6553], ["O", 0.6239, 0.5063, 0.8476], ["O", 0.4887, 0.1179, 0.7151], ["O", 0.3333, 0.2271, 0.5572], ["La", 0.1265, 0.1913, 0.5476], ["O", 0.5844, 0.7895, 0.8382], ["O", 0.3961, 0.2146, 0.6463], ["La", 0.205, 0.8018, 0.5727], ["Ti", 0.0787, 0.4454, 0.7627], ["O", 0.8629, 0.3825, 0.4643], ["O", 0.0608, 0.2642, 0.9506], ["O", 0.1104, 0.6709, 0.8762], ["Ti", 0.4881, 0.5553, 0.733], ["O", 0.885, 0.4849, 0.6414], ["O", 0.1578, 0.9863, 0.9476], ["O", 0.4724, 0.3264, 0.877], ["O", 0.9351, 0.4006, 0.7757], ["O", 0.8108, 0.0052, 0.8368], ["O", 0.4034, 0.4731, 0.6972], ["O", 0.5524, 0.4365, 0.7617], ["O", 0.9536, 0.0605, 0.7051], ["La", 0.3289, 0.7407, 0.9061], ["La", 0.523, 0.2895, 0.5357], ["O", 0.187, 0.4153, 0.8066], ["O", 0.816, 0.6523, 0.8231], ["O", 0.8991, 0.6988, 0.8954], ["O", 0.7108, 0.7653, 0.6558], ["O", 0.9446, 0.1742, 0.8053], ["La", 0.5734, 0.1402, 0.7793], ["O", 0.8184, 0.6168, 0.7171], ["O", 0.7141, 0.515, 0.9333], ["La", 0.1606, 0.8041, 0.7818], ["O", 0.1983, 0.6139, 0.9494], ["O", 0.2595, 0.0779, 0.8445], ["O", 0.6097, 0.1354, 0.5723], ["O", 0.024, 0.0309, 0.5072], ["O", 0.9387, 0.2318, 0.6524], ["O", 0.7373, 0.3032, 0.5222], ["O", 0.0096, 0.0576, 0.5895], ["La", 0.425, 0.4351, 0.82], ["O", 0.3892, 0.2552, 0.781], ["O", 0.008, 0.8175, 0.5653], ["Ti", 0.1196, 0.5122, 0.5302], ["La", 0.6451, 0.9632, 0.529], ["Ti", 0.8588, 0.1495, 0.8611], ["La", 0.0979, 0.0771, 0.6564], ["Ti", 0.6332, 0.7772, 0.6065], ["O", 0.7223, 0.1532, 0.8891], ["O", 0.5705, 0.5125, 0.5041], ["O", 0.7031, 0.8934, 0.8971], ["O", 0.3742, 0.1494, 0.9281], ["O", 0.4131, 0.3614, 0.4776], ["O", 0.4554, 0.0014, 0.4988], ["O", 0.9695, 0.0866, 0.8907], ["O", 0.5621, 0.6493, 0.5822], ["Ti", 0.9562, 0.6876, 0.8411], ["La", 0.5617, 0.044, 0.9212], ["O", 0.4559, 0.3886, 0.5912], ["O", 0.3024, 0.8441, 0.7257], ["O", 0.252, 0.9978, 0.5632], ["O", 0.6348, 0.095, 0.9857], ["O", 0.7311, 0.2893, 0.8076], ["Ti", 0.3722, 0.0108, 0.7226], ["La", 0.7359, 0.5108, 0.7857], ["O", 0.3979, 0.9323, 0.8951], ["O", 0.5088, 0.7, 0.9373], ["O", 0.5071, 0.6816, 0.6908], ["O", 0.1752, 0.3744, 0.5147], ["O", 0.3274, 0.7244, 0.626], ["La", 0.353, 0.2923, 0.713], ["La", 0.4938, 0.7942, 0.7756], ["Ti", 0.303, 0.0038, 0.5116], ["O", 0.231, 0.1245, 0.4877], ["O", 0.3566, 0.8341, 0.9748], ["La", 0.4323, 0.5492, 0.6321], ["O", 0.3114, 0.3807, 0.9522], ["O", 0.2646, 0.4317, 0.6322], ["O", 0.1393, 0.3288, 0.7314], ["O", 0.8116, 0.0135, 0.557], ["La", 0.0742, 0.4085, 0.6476], ["O", 0.8642, 0.3353, 0.9717], ["La", 0.9082, 0.8988, 0.9096], ["Ti", 0.674, 0.6603, 0.6953], ["Ti", 0.966, 0.6674, 0.7079], ["O", 0.5549, 0.2848, 0.9529], ["La", 0.6784, 0.6692, 0.8901], ["O", 0.647, 0.5192, 0.6734], ["La", 0.9026, 0.9664, 0.7711], ["O", 0.8605, 0.8909, 0.9814], ["O", 0.0678, 0.547, 0.7182], ["O", 0.3058, 0.5615, 0.86], ["La", 0.5469, 0.0823, 0.6375], ["O", 0.4118, 0.994, 0.7778], ["O", 0.7066, 0.3245, 0.6298], ["O", 0.9896, 0.707, 0.6565], ["O", 0.9835, 0.8315, 0.8294]]}, "definitions": "The barrier for holes is the channel's valence edge less the insulator's, and that for electrons is the insulator's conduction edge less the channel's. By our own rule, the glass's valence edge passes over one filled level for every 20 anions, which in oxides usually puts it 0.2 to 0.7 eV under the highest, and with nitrogen can put it further. Its conduction edge passes over up to as many empty levels that are spread over fewer than ten atoms.", "run_times": ["r²SCAN and HSE06 on the channel's crystal in our DFT code (8 atoms): 279 s on 16 vCPUs (AMD EPYC).", "melt, quench and vibrations of the glass with PET-MAD, 6 runs (99 atoms): 1,944 to 2,293 s each on 4 vCPUs (AMD EPYC).", "r²SCAN relaxation of the glass in our DFT code, 6 runs (99 atoms): 175 to 718 s each on 16 vCPUs (AMD EPYC, Intel Xeon).", "levels of the glass in our DFT code, once with HSE06 and twice with dielectric-dependent PBE0, 6 runs (99 atoms): 275 to 429 s each on 16 vCPUs (AMD EPYC, Intel Xeon).", "melt and quench of the insulator on the channel with PET-MAD, 10 runs (232 atoms): 532 to 1,101 s each on 16 vCPUs (AMD EPYC, Intel Xeon).", "r²SCAN relaxation of the stack in our DFT code, 10 runs (232 atoms): 402 to 1,232 s each on 16 vCPUs (AMD EPYC, Intel Xeon)."]}